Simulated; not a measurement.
{"formula": "Ga2S3", "space_group": "R-3m", "property": "Seebeck coefficient against doping and temperature", "of": {"carriers": "holes"}, "method": {"name": "Boltzmann equation at a constant relaxation time, on r²SCAN's bands with spin–orbit coupling and without rVV10", "program": "The DFT code and BoltzTraP2 26.3.1", "known_error": "In our tests on 18 doped crystals with gaps under 1 eV in r²SCAN, it missed 76 measured coefficients by 24 μV/K in the median, and nine in ten by under 100. Our checks add no k-points between the lines that a note describes, so a value can occasionally be off by several times what they show, above all where many bands cross near an edge, as in a supercell."}, "notes": ["The undoped values hang on the gap, and the coefficient above all on the assumption that electrons and holes have the same relaxation time. At 300 K they hold only for a perfect crystal, since a real one's defects can outnumber so few carriers.", "Each mass is that of one parabolic band with as many holes and the same conductivity or Seebeck coefficient. Those are of the holes alone, and count the undoped crystal's own among them.", "The values without an axis are for grains of all orientations side by side.", "While one sign of carrier conducts, the coefficient depends on how the relaxation time changes with energy, and not on its length. The second set of values has scattering in proportion to the density of states, which in doped crystals missed measurements by more, nearly always falling short, and sometimes had the wrong sign.", "Doping only moves the Fermi level in the static crystal's bands, which is crude at 10²¹ per cm³. Phonon drag and polarons are left out, and whether the crystal can be so doped or so heated isn't calculated."], "caution": "Some of these results are doubtful; see the notes after them.", "values": {"net_doping_per_cm3": [1e+18, 1e+19, 1e+20, 1e+21], "seebeck_coefficient_microvolt_per_K": {"300 K": [662, 463, 265, 89], "600 K": [-5, 508, 349, 167], "900 K": [-155, 3, 375, 217]}, "seebeck_coefficient_with_scattering_by_density_of_states_microvolt_per_K": {"300 K": [649, 451, 252, 57], "600 K": [-454, 143, 302, 114], "900 K": [-311, -322, 82, 156]}, "seebeck_coefficient_by_axis_microvolt_per_K": {"a": {"300 K": [690, 492, 296, 139], "600 K": [-254, 518, 417, 232], "900 K": [-250, -131, 407, 270]}, "c": {"300 K": [655, 456, 258, 71], "600 K": [295, 503, 319, 128], "900 K": [51, 214, 351, 171]}}, "conductivity_over_relaxation_time_1e18_per_ohm_m_s": {"300 K": [0.032, 0.32, 3.2, 28], "600 K": [0.1, 0.3, 2.9, 27], "900 K": [1.1, 0.95, 2.7, 25]}, "conductivity_over_relaxation_time_by_axis_1e18_per_ohm_m_s": {"a": {"300 K": [0.0094, 0.094, 0.95, 11], "600 K": [0.084, 0.14, 1.3, 15], "900 K": [1.1, 0.87, 1.7, 18]}, "c": {"300 K": [0.078, 0.78, 7.6, 63], "600 K": [0.14, 0.62, 6.0, 50], "900 K": [1.0, 1.1, 4.7, 40]}}, "undoped_seebeck_coefficient_microvolt_per_K": {"300 K": -458, "600 K": -241, "900 K": -169}, "undoped_seebeck_coefficient_with_scattering_by_density_of_states_microvolt_per_K": {"300 K": -871, "600 K": -449, "900 K": -309}, "undoped_seebeck_coefficient_by_axis_microvolt_per_K": {"a": {"300 K": -794, "600 K": -394, "900 K": -259}, "c": {"300 K": 56, "600 K": 39, "900 K": 31}}, "undoped_conductivity_over_relaxation_time_1e18_per_ohm_m_s": {"300 K": 0.00031, "600 K": 0.12, "900 K": 1.1}, "undoped_conductivity_over_relaxation_time_by_axis_1e18_per_ohm_m_s": {"a": {"300 K": 0.00028, "600 K": 0.12, "900 K": 1.2}, "c": {"300 K": 0.00036, "600 K": 0.13, "900 K": 1.0}}, "undoped_carriers_of_each_sign_per_cm3": {"300 K": 2200000000000000.0, "600 K": 9.5e+17, "900 K": 9.5e+18}, "fermi_level_below_the_valence_band_top_eV": {"300 K": [-0.15, -0.09, -0.02, 0.08], "600 K": [-0.31, -0.22, -0.09, 0.05], "900 K": [-0.37, -0.33, -0.19, 0.01]}, "conductivity_mass_in_electron_masses": {"300 K": [0.88, 0.88, 0.89, 0.99], "600 K": [0.98, 0.98, 0.99, 1.1], "900 K": [1.1, 1.1, 1.1, 1.1]}, "seebeck_mass_in_electron_masses": {"300 K": [3.7, 3.7, 3.6, 3.1], "600 K": [null, 3.5, 3.5, 3.6], "900 K": [3.6, null, 3.6, 3.7]}, "highest_power_factor_over_relaxation_time_1e10_W_per_m_K2_s": {"300 K": 28, "600 K": 75, "900 K": 120}, "doping_at_that_power_factor_per_cm3": {"300 K": 3e+20, "600 K": 1e+21, "900 K": 1e+21}, "seebeck_coefficient_at_that_power_factor_microvolt_per_K": {"300 K": 169, "600 K": 167, "900 K": 217}, "gap_of_these_bands_eV": 0.53}, "structure": {"cell": {"a": 3.527, "c": 26.258}, "sites": [["Ga", "6c", 0, 0, 0.3979], ["S", "3a", 0, 0, 0], ["S", "6c", 0, 0, 0.2256]], "relaxed_in": "r²SCAN+rVV10", "starting_structure": "a calculated one from the Materials Cloud three-dimensional crystals database, as copied in the data set Massive Atomic Diversity"}, "ground_state": {"method": "r²SCAN+rVV10", "program": "dft", "energy_above_hull_meV_per_atom": 144, "magnetic_order": "none"}, "notes_on_the_results": {"notes": ["The undoped crystal's own electrons and holes change the coefficient by 10 μV/K or more up to 10¹⁹ per cm³ at 600 K and up to 10²⁰ at 900 K, and the second set's often at heavier doping and lower temperature too. Those values, of which some even have their sign reversed, hang on the gap, and on giving electrons and holes the same relaxation time. r²SCAN usually makes a gap too narrow. HSE06 gives these bands a gap of 1.01 eV.", "The bands have a gap of 0.53 eV, against a gap of 0.53 eV without spin–orbit coupling.", "Within 0.3 eV of their top, the valence bands have maxima at Γ (one valley) and at a point near k = (0.16, 0, 0.43) (6 valleys, 0.15 eV lower). Here k is in the reciprocal axes of the conventional cell. Valleys with a barrier of under 15 meV between them count as one. Where two bands cross, the interpolation can make the crossing look like a valley.", "The sums count the calculated bands' states within 1.2 eV of the band edges, with BoltzTraP2's limit on the Fermi function's argument (fd._FD_XMAX) set to 60. For the second set, our script finds the mean squared velocity at each energy in bins of 0.005 meV, on up to eight randomly shifted k-meshes.", "BoltzTraP2 interpolated the bands from 2,386 k-points that symmetry leaves distinct, and misses further points near the edges by about 1 meV. The crystal's lattice planes lie up to 8.8 Å apart, so each k-point near a band edge was put on a line of 16 across the zone, at right angles to those planes. As a check, the sums were repeated with lines of half as many, and with a Fourier series that is smoother from one line to the next, each time with other random shifts. That changes the given tables of Seebeck coefficients and conductivities by 4% or less, with a coefficient's size taken as at least 86 μV/K and at most 500. A Seebeck mass is also null where the coefficient is under 10 μV/K in size.", "The highest power factor is sought among the dopings of 10¹⁷ to 10²¹ per cm³ that give the coefficient the carriers' own sign, and leave the Fermi level within 0.5 eV of the gap. At 600 and 900 K it is still rising at one of those limits.", "The remaining notes are on the crystal's structure and ground state.", "The crystal lies 144 meV per atom above another structure of this formula, a measured one (COD 8101056) in space group Cc.", "At its size, the gap in r²SCAN+rVV10 is typically 20 to 40% too narrow, by our tests, and can be under half the real one."]}, "run_times": {"this_property": ["r²SCAN single point, 2 runs (5 atoms): 2 s (100 k-points) and 5 s (512 k-points) on 4 vCPUs.", "r²SCAN single point with band energies, 2 runs (5 atoms, 338 k-points): 4 s (bands at 51 k-points) and 5 s (bands at 144 k-points) on 4 vCPUs.", "r²SCAN+SOC single point with band energies, 3 runs (5 atoms, 256 k-points): from 5 s (bands at 60 k-points) to 14 s (bands at 254 k-points) on 16 vCPUs (AMD EPYC), summing to 29 s.", "r²SCAN+SOC single point with band energies, 8 runs (5 atoms, 256 k-points): from 59 s (bands at 239 k-points) to 1.8 min (bands at 238 k-points) on 4 vCPUs (Intel Xeon), summing to 9.8 min.", "BoltzTraP2, band interpolation and Boltzmann transport, 3 runs (5 atoms, 8 bands): from 20 s (1,202 irreducible k-points) to 55 s (2,386 irreducible k-points) on 4 vCPUs (AMD EPYC), summing to 1.8 min.", "BoltzTraP2, band interpolation and search for valleys (5 atoms, 8 bands, 487 irreducible k-points): 8 s on 4 vCPUs (AMD EPYC).", "Together these used 56 vCPU-minutes."]}}